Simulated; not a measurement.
{"formula": "K2Si4O9", "space_group": "P6_3/m", "property": "relaxed structure and ground state", "method": {"name": "BLYP", "program": "dft", "in_general": "The crystal is relaxed with density functional theory in a plane-wave PAW code, using BLYP, a GGA functional, with spin. DFT starts from a learned potential's guess (PET-MAD or PET-OMat) where that lies near the starting structure, and from the starting structure too where the guess goes far. A few collinear magnetic orders are tried wherever a moment survives, and the relaxation keeps the starting symmetry unless such an order lowers it. All this is at 0 K, for perfectly ordered crystals, without zero-point energy, spin–orbit coupling, a Hubbard U or long-range dispersion forces."}, "values": {"volume_Å3_per_atom": 12.78, "density_g_per_cm3": 2.9, "formation_energy_eV_per_atom": -2.658, "band_gap_eV": 4.6, "least_direct_gap_eV": 4.91, "magnetic_order": "none"}, "structure": {"cell": {"a": 6.765, "c": 9.672}, "sites": [["K", "4f", "1/3", "2/3", 0.0608], ["Si", "2b", 0, 0, 0], ["Si", "6h", 0.3669, 0.1367, 0.25], ["O", "6h", 0.4961, 0.421, 0.25], ["O", "12i", 0.0312, 0.7967, 0.6064]], "relaxed_in": "BLYP", "starting_structure": "a measured one from the Crystallography Open Database", "before_relaxation": {"space_group": "P6_3/m", "cell": {"a": 6.612, "c": 9.51}, "sites": [["K", "4f", "1/3", "2/3", 0.0578], ["Si", "2b", 0, 0, 0], ["Si", "6h", 0.3653, 0.1319, 0.25], ["O", "6h", 0.4915, 0.4181, 0.25], ["O", "12i", 0.023, 0.7909, 0.6061]]}}, "measured": ["Measured at an unlisted temperature: a = 6.612 Å and c = 9.510 Å (Swanson and Prewitt, American Mineralogist 68, 581, 1983; COD 9000877). That crystal was made under high pressure. The relaxed volume is 6.5% larger. In the measured cell, the relaxed fractional coordinates put every atom within 0.05 Å of its measured place."], "notes_on_the_results": {"notes": ["Relaxed K₂Si₄O₉: space group P6_3/m, 30 atoms in the primitive cell, 12.78 Å³ per atom, 2.90 g/cm³", "Neighbours: K has 12 O at 2.89 to 3.38 Å [3 more O at 4.03 Å]. Si1 has 6 O at 1.81 Å [SiO₆ octahedron]. Si2 has 4 O (2 at 1.61, 1 at 1.67 and 1 at 1.68 Å) [SiO₄ tetrahedron, angles 104 to 119°]. O1 has 2 Si at 1.67 and 1.68 Å (135° apart) and 4 K (2 at 3.03 and 2 at 3.38 Å). O2 has 2 Si at 1.61 and 1.81 Å (143° apart) and 2 K at 2.89 and 3.06 Å. The shortest Si–Si distance is 3.09 Å, K–Si 3.50 Å and K–K 3.66 Å.", "Formation energy: −2.658 eV per atom, from bcc K (space group Im-3m), Si (space group Fd-3m) and O₂ molecules.", "Magnetism: no moments survive from a start with parallel spins.", "Band gap (BLYP): 4.60 eV, indirect, from M to Γ. The least direct gap is 4.91 eV, at Γ."]}, "run_times": {"this_calculation": ["The learned potential PET-MAD, first guess at the structure, which DFT may not use (30 atoms): 11 s on 4 vCPUs (AMD EPYC).", "BLYP single point, 2 runs (30 atoms): 14 s (144 k-points) and 15 s (48 k-points, spin-polarised) on 4 vCPUs (AMD EPYC).", "BLYP relaxation (30 atoms, 48 k-points, 7 steps): 6 s on 16 vCPUs (AMD EPYC).", "BLYP single point with band energies (30 atoms, 48 k-points, bands at 38 k-points): 6 s on 16 vCPUs (AMD EPYC).", "BLYP single point with band energies (30 atoms, 48 k-points, bands at 10 k-points): 8 s on 4 vCPUs (AMD EPYC).", "Together these used 6.4 vCPU-minutes."]}}